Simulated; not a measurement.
{"formula": "Na2In2GeSe6", "space_group": "Cc", "property": "an insulator's quasiparticle gap, as photoemission measures it", "method": {"name": "G₀W₀, starting from the crystal as relaxed in r²SCAN+rVV10", "program": "dft", "settings": {"start": "HSE06"}, "as_run": ["G₀W₀ from HSE06, by the DFT code, on the structure that r²SCAN+rVV10 relaxed in the DFT code, with the screening's full dependence on frequency and without spin–orbit coupling or phonons."], "by_quantity": ["band gap, least direct gap: G₀W₀ from HSE06"], "in_general": "One step of many-body perturbation theory corrects a starting functional's band edges for screened exchange and correlation. Excitons, phonons and spin–orbit coupling, which usually lower absorption edges, are left out. Started from r²SCAN it averaged 0.1 eV above 24 simple solids' measured gaps, and started from HSE06 0.3, scattering by 0.2. From r²SCAN, shallow filled d levels left gaps too narrow, by 1.4 eV in CuCl and 0.5 in ZnO, probably partly because our basis is incomplete. The DFT code calculates the quasiparticle levels. Our own scripts extrapolate them in plane waves and k-points, interpolate the corrections onto the crystal's denser bands, and for heavy atoms may estimate spin–orbit coupling from its effect in r²SCAN."}, "notes": ["G₀W₀ from HSE06, by the DFT code, on the structure that r²SCAN+rVV10 relaxed in the DFT code, with the screening's full dependence on frequency and without spin–orbit coupling or phonons."], "structure": {"cell": {"a": 12.725, "b": 8.096, "c": 12.822, "beta": 108.9}, "sites": [["Na", "4a", 0, 0.0763, 0], ["Na", "4a", 0.2184, 0.3052, 0.67], ["In", "4a", 0.0364, 0.4209, 0.3135], ["In", "4a", 0.3513, 0.0644, 0.0087], ["Ge", "4a", 0.2903, 0.226, 0.2551], ["Se", "4a", 0.0185, 0.2758, 0.4854], ["Se", "4a", 0.2103, 0.0038, 0.8112], ["Se", "4a", 0.213, 0.2578, 0.0636], ["Se", "4a", 0.25, 0.4603, 0.3461], ["Se", "4a", 0.4143, 0.2005, 0.6268], ["Se", "4a", 0.4847, 0.235, 0.2999]], "relaxed_in": "r²SCAN+rVV10", "starting_structure": "a measured one from the Crystallography Open Database"}, "values": {"band_gap_by_G₀W₀_from_HSE06_in_eV": 3.2, "least_direct_gap_by_G₀W₀_from_HSE06_in_eV": 3.2, "excess_of_the_least_direct_gap_over_the_band_gap_by_G₀W₀_from_HSE06_in_eV": 0}, "notes_on_the_results": {"notes": ["Band gap by G₀W₀: 3.20 eV, direct, at Γ. Other k-points, in another valley or along a flat band, lie so near an edge in energy that whether the gap is direct is too close to tell. Taken at face value, the valence band is 0.02 eV lower at a point near k = (0, 0.33, 0) than at Γ. Here k is in the reciprocal axes of the conventional cell.", "In HSE06, G₀W₀'s two edge states lie 2.40 eV apart. With bare exact exchange in place of HSE06's exchange and correlation they would lie 8.0 eV apart, so screening takes back 4.8 eV. The quasiparticles' weights Z are 0.78 at the top and 0.81 at the bottom.", "Convergence: 9 k-points, with the screening and the empty bands cut off at 100 eV, give an unconverged 3.14 eV. Extrapolating the mesh, from 4 and 9 points, changes that by +0.02 eV. Extrapolating the basis, by runs with harder PAW files and cutoffs of up to 260 eV on a coarser mesh, from r²SCAN, and by a remainder that is fitted to higher cutoffs in small cells, changes it by +0.04 eV. The numerical error is about ±0.06 eV, mostly from the basis.", "Spin–orbit coupling narrows r²SCAN's gap by 0.06 eV."], "on_the_method": {"caveats": ["The numerical error is about ±0.06 eV, mostly from the basis."], "uncertainty_of_the_calculation": {"band gap": "0.06 eV"}}}, "run_times": {"this_calculation": ["G₀W₀@HSE06 quasiparticle energies with their ground state (22 atoms, 4 k-points, 1,573 bands, 100 eV screening cutoff): 41 s on 16 vCPUs (AMD EPYC).", "G₀W₀@HSE06 quasiparticle energies with their ground state (22 atoms, 9 k-points, 1,573 bands, 100 eV screening cutoff): 1.8 min on 60 vCPUs (AMD EPYC).", "G₀W₀@r²SCAN quasiparticle energies with their ground state, 2 runs (22 atoms, 1 k-point): 43 s (1,573 bands, 100 eV screening cutoff) and 83 s (1,696 bands, 105 eV screening cutoff) on 4 vCPUs (AMD EPYC).", "G₀W₀@r²SCAN quasiparticle energies with their ground state (22 atoms, 1 k-point, 3,177 bands, 165 eV screening cutoff): 52 s on 16 vCPUs (AMD EPYC).", "G₀W₀@r²SCAN quasiparticle energies with their ground state (22 atoms, 1 k-point, 6,118 bands, 260 eV screening cutoff): 78 s on 60 vCPUs (AMD EPYC).", "r²SCAN+rVV10 single point with band energies (22 atoms, 18 k-points, bands at 3 k-points): 31 s on 16 vCPUs (Intel Xeon).", "r²SCAN single point (22 atoms, 18 k-points): 24 s on 4 vCPUs (AMD EPYC).", "r²SCAN single point (22 atoms, 64 k-points): 25 s on 16 vCPUs (AMD EPYC).", "r²SCAN single point with band energies, 2 runs (22 atoms, 18 k-points): 25 s (bands at 50 k-points) and 25 s (bands at 14 k-points) on 16 vCPUs (AMD EPYC).", "r²SCAN single point with band energies (22 atoms, 18 k-points, bands at 2 k-points): 21 s on 4 vCPUs (AMD EPYC).", "r²SCAN+SOC single point with band energies (22 atoms, 18 k-points, with a search for the band edges over many further k-points): 2.4 min on 16 vCPUs (Intel Xeon).", "Together these used 4.8 vCPU-hours."]}}